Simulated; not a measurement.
{"formula": "BaSr6Ca3", "space_group": "P-1", "property": "orbital make-up of the electronic states", "method": {"name": "r²SCAN, with Löwdin's projections of the states", "program": "our DFT code", "known_error": "In our tests on 61 crystals, our DFT code and VASP agreed within 0.05 eV on a centre and 1 point on a share nine times in ten, but another choice of orbitals often changes a share by 10 to 60% of itself, and typically moves a centre by 0.1 eV, or by 0.3 for an early metal's d and 0.7 for a metal's p."}, "notes": ["Our DFT code projects the states on free atoms' orbitals, made orthogonal by Löwdin's method, and our own script averages over energy, so counts and shares are approximate.", "A shell's centre is the mean energy of the middle 80% of its filled states, over all its element's atoms, and its marks are the means around their 10% and 90% points. Its count includes its share of the bonds, so a formally empty shell has one too.", "Energies are from the Fermi level, and states are counted down to −17 eV. A shell may have gaps between its marks, so its centre is a mean and needn't be a level. Weight in a distant band can pull a mark far out, and the centre too.", "Densities of states are of both spins, and are converged to about 5%, except beside narrow peaks and in dips. Those at the Fermi level are averaged over about 0.1 eV, so beside a steep edge they take in its tail.", "The rest of the states lies in shells that aren't named, such as most elements' outer s, or in no orbital, as between the atoms. Most metals' empty p shells aren't projected on, so their neighbours' counts and shares take in part of that weight.", "The empty d shells of Ba, Sr and Ca are projected on for the shares, and not for the counts.", "The d shells of Ba, Sr and Ca are wide enough to take in part of the neighbours' states, so their weight at the Fermi level can be too high.", "These states are calculated without spin–orbit coupling, which would split Ba 5p."], "caution": "The crystal's structure or ground state is in some doubt; see the notes after the results.", "structure": {"cell": {"a": 8.514, "b": 9.342, "c": 14.699, "alpha": 96.58, "beta": 106.7, "gamma": 103.03}, "sites": [["Ba", "1a", 0, 0, 0], ["Ba", "1b", 0, 0, 0.5], ["Sr", "2i", 0.1003, 0.5911, 0.3951], ["Sr", "2i", 0.2007, 0.2034, 0.8009], ["Sr", "2i", 0.2984, 0.8035, 0.1983], ["Sr", "2i", 0.3032, 0.803, 0.7044], ["Sr", "2i", 0.3974, 0.3968, 0.0991], ["Sr", "2i", 0.4042, 0.3996, 0.5979], ["Ca", "1d", 0.5, 0, 0], ["Ca", "1f", 0.5, 0, 0.5], ["Ca", "2i", 0.0999, 0.599, 0.9016], ["Ca", "2i", 0.2007, 0.2005, 0.2987]], "relaxed_in": "r²SCAN", "starting_structure": "a calculated one from the Alexandria database"}, "values": {"filled_shells": {"Ba 5p": {"electrons_per_atom": 6.0, "centre_eV": -14.52, "lower_mark_eV": -14.6, "upper_mark_eV": -14.5}}, "states_at_the_fermi_level_per_eV_per_atom": 0.99, "mean_states_per_eV_per_atom_in_ranges_from_the_fermi_level": {"−1.5 to 0 eV": 0.85, "−0.3 to 0 eV": 1.0, "0 to 0.3 eV": 1.1, "0 to 1.5 eV": 1.64}, "shares_at_the_fermi_level_percent": {"Sr 4d": 50, "Ca 3d": 16, "Ba 5d": 12, "the rest": 22}, "states_at_the_fermi_level_per_eV_per_atom_of_its_element": {"Ba 5d": 1.17, "Sr 4d": 0.83, "Ca 3d": 0.52}}, "ground_state": {"method": "r²SCAN", "program": "our DFT code", "energy_above_hull_meV_per_atom": 28, "magnetic_order": "ferromagnetic", "kind_of_order_is_decided_in_this_method": false}, "notes_on_the_results": {"notes": ["Within 1.5 eV of the Fermi level the density of states, per eV and atom and averaged over about 0.1 eV, is highest (1.98) at +1.30 eV. Within 1.5 eV of the Fermi level it is lowest (0.61) at the lower end of that range.", "The remaining notes are on the crystal's structure and ground state.", "The magnetic order is undecided, since no order with opposed spins was tried. DFT often gives a metal weak moments that the real one lacks, so this one's may not be real."]}, "run_times": {"this_property": ["Our DFT code, r²SCAN single point with density of states, 4 runs (20 atoms, 360-point k-mesh for the density of states, spin-polarised): from 21 min (60 k-points) to 64 min (168 k-points) on 16 vCPUs (AMD EPYC), summing to 2.7 h.", "Our DFT code, r²SCAN single point with density of states, 4 runs (20 atoms, 360-point k-mesh for the density of states, spin-polarised): from 12 min (60 k-points) to 1.8 h (168 k-points) on 32 vCPUs, summing to 3.8 h.", "Together these used 166 vCPU-hours.", "Of these, the runs added for the analysis of the shells (methods run: r²SCAN) used 86 vCPU-hours.", "Of these, the runs added for the analysis of the Fermi level (methods run: r²SCAN) used 80 vCPU-hours.", "A calculation may also rest on runs that weren't added for it."]}}